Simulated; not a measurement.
{"formula": "Pt2Ga", "space_group": "Pnma", "property": "electric field gradients and quadrupole couplings", "method": {"name": "r²SCAN", "program": "dft", "known_error": "These runs use's own PAW data, which differ from the ground state's."}, "notes": ["The gradients are for atoms at rest. Vzz is the tensor's principal value of largest size. A coupling is the size of eQVzz/h, for the isotope's tabulated quadrupole moment Q (Stone, IAEA, INDC(NDS)-0833, 2021). A site's number counts its element's sites in the structure's order.", "Spin–orbit coupling is left out, which can move the gradients at and beside Pt. In our tests it moved some heavy elements' by next to nothing, and Bi's in Bi₂Se₃ by over half."], "caution": "Some of these results are doubtful; see the notes after them.", "structure": {"cell": {"a": 5.524, "b": 4.076, "c": 7.936}, "sites": [["Pt", "4c", 0.0432, 0.25, 0.2056], ["Pt", "4c", 0.1577, 0.25, 0.5701], ["Ga", "4c", 0.1981, 0.25, 0.8951]], "relaxed_in": "r²SCAN", "starting_structure": "a calculated one from the Alexandria database"}, "values": {"sites": {"Pt1": {"Vzz_1e21_V_per_m2": -10.1, "asymmetry": 0.17, "Vzz_axis": "at 71° to its shortest bond (to Ga)"}, "Pt2": {"Vzz_1e21_V_per_m2": 7.51, "asymmetry": 0.49, "Vzz_axis": "at 13° to its shortest bond (to Ga)"}, "Ga": {"Vzz_1e21_V_per_m2": 5.08, "asymmetry": 0.28, "isotope": "69Ga", "quadrupole_coupling_size_MHz": 21.0, "highest_NQR_line_MHz": 10.6}}}, "ground_state": {"method": "r²SCAN", "program": "dft", "energy_above_hull_meV_per_atom": 0, "magnetic_order": "none"}, "notes_on_the_results": {"notes": ["By Löwdin's projections in the DFT code, Pt1's d orbitals hold 9.05 electrons, and dxy + dx²−y² − (dxz + dyz)/2 − dz² is +0.01, with z along the axis of Vzz; Pt2's d orbitals hold 9.04 electrons, and dxy + dx²−y² − (dxz + dyz)/2 − dz² is 0.00, with z along the axis of Vzz. These counts move charge from anions to cations, so they compare only between sites with like neighbours, and to about 0.03 electron. A positive imbalance makes Vzz more positive, but uneven p orbitals, which aren't counted, often outweigh it.", "The gradient at Pt1 and Pt2 is what is left of large parts that cancel.", "At Ga, a coarser mesh of k-points may change the gradient by up to a quarter, or by 0.04 × 10²¹ V/m² where it is small.", "We haven't compared a gradient at Pt1 and Pt2 with measurement, so the known error doesn't cover it."]}, "run_times": {"this_property": ["r²SCAN single point with electric field gradients (12 atoms, 1,056 k-points): 2.1 min on 4 vCPUs (Intel Xeon).", "r²SCAN single point with electric field gradients on a coarser k-mesh as a check (12 atoms, 490 k-points): 54 s on 4 vCPUs (Intel Xeon).", "r²SCAN single point (12 atoms, 490 k-points): 64 s on 4 vCPUs (Intel Xeon).", "Together these used 16 vCPU-minutes."]}}